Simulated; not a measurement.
{"formula": "K2CO3", "space_group": "P2_1/c", "property": "lattice thermal conductivity", "of": {"temperature_K": 300}, "method": {"name": "the phonons' Boltzmann equation with three-phonon, four-phonon and isotope scattering, and wave-like tunnelling between branches, on forces from r²SCAN", "program": "The DFT code, phono3py 4.13 and FourPhonon 1.3, with our own scripts for the force constants", "known_error": "In our tests near 300 K, some in PBEsol, crystals that were too anharmonic for this method or had imaginary modes came out at 0.3 to 4 times the measured value."}, "notes": ["An element's sites are numbered in the order in which the structure lists them.", "Wavevectors q are in the reciprocal axes of the conventional cell.", "The remaining notes are on the crystal's structure and ground state.", "The gap in r²SCAN is typically 20 to 30% too narrow, by our tests."], "caution": "Some of these results are doubtful; see the notes after them.", "values": {"conductivity_W_per_m_K": null}, "structure": {"cell": {"a": 5.636, "b": 9.784, "c": 6.839, "beta": 99.38}, "sites": [["K", "4e", 0.2362, 0.2358, 0.4698], ["K", "4e", 0.2595, 0.5824, 0.2955], ["C", "4e", 0.2524, 0.5829, 0.7483], ["O", "4e", 0.0854, 0.6377, 0.8307], ["O", "4e", 0.235, 0.0431, 0.1905], ["O", "4e", 0.4375, 0.6536, 0.7201]], "relaxed_in": "r²SCAN", "starting_structure": "a measured one from the Crystallography Open Database"}, "ground_state": {"method": "r²SCAN", "program": "dft", "energy_above_hull_meV_per_atom": 0, "magnetic_order": "none"}, "notes_on_the_results": {"notes": ["The conductivity isn't settled, since the calculation gives its phonons a mean width of 23.8% of their frequencies, counting none as over 100%, which is too wide for the method, whose limit is 8%. That width may be the method's error, since the crystal has stiff bonds, with phonons up to 1506 cm⁻¹, and where such bonds swing, as in a molecular ion, this method can overstate four-phonon scattering. Without four-phonon scattering, whose calculated rates are unsure once they are so high, the mean width would be 5.5%. The fitted force constants give no imaginary phonon.", "The solution itself came to 0.62 W/(m K), as a mean over directions. That and the figures below may be far off, and count as no values. In our tests, crystals that were too anharmonic mostly came out at 0.4 to 0.9 times their measured conductivities, but CuI at 4 times. The force constants were fitted to the forces in 70 randomly displaced supercells, with Born charges found by perturbation theory with r²SCAN.", "By direction, the solution came to 0.71 W/(m K) along a, 0.67 along b and 0.53 along c, and its principal values are 0.43, 0.67 and 0.76. The lowest lies 23° from the normal to a and b.", "The heat capacity is 1.92 MJ/(m³ K). In displacements as large as classical thermal motion's, the cubic forces are 15% of the harmonic ones. The strongest bonds set that figure, which says little of a loosely held atom. Over all the modes, most of which carry little heat, the phonons' widths are on average 23.8% of their frequencies, and would be 5.5% without four-phonon scattering. Four-phonon collisions make 58% of the scattering of those that carry the heat.", "Half of the heat is carried by phonons below 46 cm⁻¹, and nine tenths below 199, in a spectrum that reaches 1506 and whose widest gap runs from 260 to 681. Half is carried by free paths of over 1.2 nm, in modes that hold 0.98% of the heat capacity. Half is carried by phonons that are faster than 2.1 km/s, and half by those that live longer than 0.56 ps. These medians follow whichever modes still carry the heat, so more scattering can raise them.", "By frequency, in steps of 25 cm⁻¹ from zero, the shares of the heat are 15, 38, 11, 8, 6, 4, 3, 4, 4 and 5%, with 1% above 250. By branch, counted from the lowest at each wavevector, the first 6 carry 15, 28, 19, 2, 1 and 1%, and the other 66 together 35%.", "These are the 8 modes with the largest shares of the heat on this mesh of 245 wavevectors, each with its number of equivalent wavevectors, its frequency, speed and lifetime, and their joint share: branch 3 at q = (1/7, 0, 0), ×2, 46 cm⁻¹, 5.6 km/s, 1.6 ps, 6.0%; branch 2 at q = (0, 1/5, 1/7), ×4, 27 cm⁻¹, 2.8 km/s, 3.2 ps, 4.2%; branch 2 at q = (0, 0, 1/7), ×2, 17 cm⁻¹, 2.3 km/s, 6.5 ps, 3.3%; branch 2 at q = (1/7, 0, 0), ×2, 25 cm⁻¹, 3.1 km/s, 2.9 ps, 3.2%; branch 2 at q = (0, 1/5, 0), ×2, 23 cm⁻¹, 3.3 km/s, 2.7 ps, 2.7%; branch 1 at q = (0, 0, 1/7), ×2, 15 cm⁻¹, 2.4 km/s, 4.7 ps, 2.5%; branch 2 at q = (1/7, 1/5, 0), ×4, 32 cm⁻¹, 2.7 km/s, 1.8 ps, 2.4%; branch 2 at q = (1/7, 0, −1/7), ×2, 33 cm⁻¹, 3.1 km/s, 2.1 ps, 2.1%. The modes nearest Γ also stand for the longer waves that the mesh misses, so their shares, and those of the lowest frequencies, depend on the mesh. The four-phonon rates are sampled at random, so the lifetime and share of a mode that is scattered mostly that way can be far off.", "It would be 54% higher without four-phonon scattering, the same with one isotope of each element, and the same by relaxation times, which treat every collision as resisting the flow. Tunnelling between modes gives 73% of it, or 0.45 W/(m K), which is left out of the shares of the heat above. Our own correction for the longest sound waves, which phono3py's mesh samples poorly, gives 4% of the conductivity. In grains of 100 nm, whose walls scatter every phonon, it is 0.61 W/(m K), or 98% as much. That includes 0.46 W/(m K) of tunnelling, which was calculated again with the walls' scattering added to the modes' widths. Of the heat in those grains, tunnelling aside, half is carried below 47 cm⁻¹ and nine tenths below 206, and the lowest three branches carry 60%. With tunnelling, the conductivity within such a grain is 0.70 W/(m K) along a, 0.66 along b and 0.52 along c. Tunnelling isn't calculated again for the mean values without four-phonon scattering and with one isotope of each element, but is held at 0.45 W/(m K).", "By the fitted force constants, the lowest optical mode at Γ is 62 cm⁻¹, with 48% of its kinetic energy on O (25% on O3 and 20% on O1) and 46% on K (44% on K1); and the lowest mode of the waves that double the cell, at q = (0, 1/2, 0), is 34 cm⁻¹, with 57% of its kinetic energy on K (31% on K1 and 27% on K2) and 36% on O (13% on O3 and 12% on O1). Under 40 cm⁻¹ the fit can be off by tens of cm⁻¹, and can hide a weak instability. A mode can be low because its atoms are heavy, so these shares needn't show which atom is held most loosely.", "At 300 K its phonons are strongly damped. Heat then also shifts their frequencies, which is left out, and can change the value by a third or more. The widths and the four-phonon share may be too high, and the conductivity too low, since the crystal has stiff bonds, with phonons up to 1506 cm⁻¹, and where such bonds swing, as in a molecular ion, this method can overstate four-phonon scattering.", "A separate calculation of its harmonic spectrum, by frozen waves, found no imaginary mode at its own wavevectors."]}, "run_times": {"this_property": ["Drawing of randomly displaced supercells: 3 s on 4 vCPUs (AMD EPYC).", "r²SCAN single point, 70 runs: from 6 s (120 atoms, 1 k-point) to 27 s (120 atoms, 6 k-points) on 16 vCPUs (AMD EPYC), summing to 16 min.", "r²SCAN single point, 4 runs (72 atoms, 3 k-points): 16 to 18 s each on 4 vCPUs (AMD EPYC), summing to 70 s.", "r²SCAN DFPT permittivity and Born charges with their ground state (24 atoms, 24 k-points, further k-points of its own for the field's response): 22 s on 16 vCPUs (AMD EPYC).", "phono3py and FourPhonon, phonon Boltzmann transport with three-phonon scattering and randomly sampled four-phonon processes, after a fit of force constants to given forces (24 atoms, 245 three-phonon q-points): 5.5 min on 16 vCPUs (Intel Xeon).", "Together these used 5.9 vCPU-hours."]}}